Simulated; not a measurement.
{"material": "amorphous SiO₂/largely crystalline HfO₂ with an oxide layer of 50% Be and 50% Ra", "family": "dipole layers between amorphous silica and largely crystalline hafnia", "design": {"dopant": "Ra", "codopant": "Be", "share": 50}, "added_cations_1e14_per_cm2": {"Be": 3.63, "Ra": 3.63}, "method": "Learned potentials made this structure. NEP89 quenched the two films, and PET-MAD relaxed them, and then, with every mass set to 25 u, melted the middle of the stack at 5000 K, held it at 3200 K for 4.5 ps, cooled it to 1400 K in 9 ps and then to 100 K, and relaxed it. r²SCAN at 500 eV (PAW, Γ point, dipole correction) then relaxed it for up to 12 steps, towards 0.12 eV/Å. Atoms tagged 0 stayed where the potentials put them, and those tagged 2 moved as one body. The undoped stacks' and crystalline oxides' values were calculated beforehand in the DFT code, with the same PAW files. A threshold shift is the vacuum step of a blank, which is the same stack with a layer of HfO₂, less this stack's.", "check_against_measurements": "This method missed its check: for six elements, differences between mean shifts were 0.32 V off, where 0.25 was allowed and predicting no change gives 0.44. That supports a large change's direction, and not its size. The other quantities are unchecked. No measured shift was compared for Be. No measured shift was compared for Ra.", "limits": "There is no silicon channel, gate metal or fixed charge, and the layer was put at the interface by hand. The potentials have no explicit long-range electrostatics. PET-MAD's energies favour large dipoles more than r²SCAN's do, so it probably exaggerates differences between layers. The slab's free faces can set its gap. The melt's height is fixed by an assumed volume for each oxide, which the added thickness mostly repeats.", "note": "This is one small glass. Its step scatters from glass to glass by 0.6 to 1.2 V, depending on the layer, so only the mean of many is a prediction. A state's shares are as the DFT code divides it among the atoms, and another division would give other shares.", "zero_of_the_shifts": "The blank only adds HfO₂ to HfO₂, which should shift nothing, yet its vacuum step lies 0.26 ± 0.05 V from that of the stack with no layer, for an unknown cause. So the zero of these shifts is unsure by about that much, and those from the blank were mostly more negative than the measured ones.", "threshold_shift_of_all_cells_V": {"mean": -0.628, "standard_error": 0.077, "cells": 128, "mean_from_the_stack_with_no_layer": -0.363}, "r2SCAN": {"vacuum_step_hafnia_less_silica_eV": -0.698, "slab_gap_eV": 4.216, "highest_filled_state_shares": {"Si": 0.0, "O": 0.94, "Hf": 0.06, "Be": 0.0, "Ra": 0.0}, "lowest_empty_state_shares": {"Si": 0.13, "O": 0.63, "Hf": 0.11, "Be": 0.03, "Ra": 0.09}, "threshold_shift_V": -1.097, "largest_force_left_eV_per_angstrom": 0.096, "dopants": {"Be": {"effective_coordination_number": 3.01, "oxygen_bond_angstrom": 1.577, "share_of_its_oxygens_on_Si": 0.4, "share_of_its_oxygens_on_Hf": 0.7}, "Ra": {"effective_coordination_number": 6.0, "oxygen_bond_angstrom": 2.816, "share_of_its_oxygens_on_Si": 0.19, "share_of_its_oxygens_on_Hf": 0.81}}, "Si_O_Si_bridges": 45, "oxygens_on_one_Si": 6, "O_O_bonds": 0}, "structure_from_the_learned_potentials": {"cell_angstrom": [10.5, 10.5, 29.0], "elements": "Si O O Si O O Si O O O O O O O O O O O Si Si O Si O O O O Si Si O O Si O O Si Si O Si O Si Si O O O O Si Si O O O O O O O Si Si O O O Si Si Si O O Si O O O Si O O O Si O O O O Hf O O O O Hf O O O O Hf O O O O O O Hf O Hf O O Hf O O O O Hf Hf Hf Hf Hf O Hf Hf Hf Hf O Hf Hf Hf O Hf O O O O Hf O Hf O O O O O O O O O O Hf O O Hf O Hf O O Be Be O O O O Ra Be O Be O Ra O Ra O Ra", "tags": "0010011010001101100100001001101110110010011110000110110111001001011101011112112111121122221212222122122211212111212211221112211122121222112221121111111111111111", "positions_angstrom": [[9.808, 4.388, 6.092], [6.827, 3.411, 7.886], [0.1, 3.616, 12.303], [0.954, 9.727, 6.539], [6.502, 7.398, 5.543], [5.017, 6.615, 9.859], [2.94, 4.516, 9.27], [2.878, 5.903, 8.448], [8.657, 7.679, 9.822], [0.759, 0.532, 5.554], [5.803, 4.938, 6.095], [9.678, 7.114, 7.547], [4.953, 5.72, 12.64], [5.908, 1.802, 9.669], [9.866, 4.404, 7.707], [3.284, 8.466, 9.298], [9.621, 1.119, 12.046], [4.779, 7.23, 7.38], [6.358, 0.833, 6.527], [8.526, 0.171, 11.239], [8.28, 4.0, 5.698], [10.03, 7.358, 5.984], [0.396, 3.266, 5.599], [7.738, 0.859, 7.426], [6.525, 4.365, 10.278], [0.888, 8.255, 5.858], [6.811, 3.658, 6.289], [8.981, 7.673, 11.4], [2.621, 9.953, 11.371], [4.859, 0.7, 7.244], [10.235, 4.045, 9.223], [3.612, 7.554, 11.702], [7.925, 6.439, 11.869], [3.263, 0.778, 7.678], [5.849, 3.346, 9.161], [3.309, 4.896, 10.815], [3.914, 7.117, 8.724], [10.159, 9.804, 7.561], [5.618, 0.813, 10.919], [6.037, 6.415, 6.739], [4.265, 3.652, 8.705], [0.644, 3.622, 14.828], [7.808, 4.157, 12.553], [1.39, 4.041, 9.293], [4.354, 6.064, 11.227], [0.844, 1.93, 6.404], [7.196, 6.24, 7.897], [6.655, 10.052, 5.546], [10.175, 5.834, 5.417], [1.633, 1.841, 11.352], [9.173, 4.945, 10.136], [2.39, 1.992, 6.967], [10.438, 7.41, 11.965], [2.884, 0.989, 10.893], [7.415, 8.677, 5.941], [8.542, 9.178, 11.85], [9.958, 2.622, 9.98], [3.111, 0.985, 9.286], [9.21, 0.554, 8.073], [8.287, 7.394, 8.316], [0.093, 2.283, 11.421], [6.299, 2.237, 5.683], [8.869, 8.301, 5.296], [3.719, 8.93, 10.793], [10.222, 1.77, 7.604], [9.622, 5.469, 13.876], [7.057, 0.77, 11.67], [7.849, 4.88, 11.118], [7.6, 8.695, 7.583], [8.891, 0.239, 9.659], [2.43, 9.941, 7.207], [0.465, 4.585, 13.564], [6.326, 2.555, 19.768], [0.916, 5.136, 17.652], [4.86, 5.539, 17.78], [6.266, 9.054, 23.692], [6.302, 3.94, 18.196], [7.273, 5.983, 14.755], [2.768, 9.057, 23.694], [9.766, 0.202, 19.985], [3.291, 8.021, 18.766], [5.908, 6.519, 16.054], [7.404, 5.766, 17.609], [4.512, 6.651, 21.69], [6.111, 7.704, 19.59], [6.372, 8.303, 16.8], [4.511, 2.654, 23.266], [9.764, 6.615, 23.651], [1.014, 9.376, 21.881], [2.764, 3.802, 23.704], [8.548, 8.138, 18.705], [6.262, 1.361, 23.637], [4.129, 5.61, 15.337], [2.765, 10.491, 22.161], [1.007, 1.406, 21.681], [6.266, 10.492, 22.164], [4.51, 1.401, 21.681], [1.421, 0.386, 17.796], [9.766, 10.495, 22.167], [9.766, 9.059, 23.699], [9.711, 5.596, 19.981], [4.515, 9.374, 21.875], [8.015, 1.405, 21.685], [4.516, 7.908, 23.271], [1.053, 1.271, 19.531], [8.251, 1.78, 19.482], [1.012, 2.653, 23.271], [4.385, 6.53, 19.475], [6.259, 3.802, 23.694], [2.86, 9.575, 17.543], [7.821, 6.415, 19.507], [0.927, 4.407, 19.41], [8.017, 7.908, 23.272], [2.195, 2.868, 19.119], [6.263, 5.242, 22.17], [2.763, 5.243, 22.177], [6.836, 9.207, 18.475], [1.416, 8.379, 16.641], [1.015, 7.91, 23.276], [9.762, 1.363, 23.642], [6.221, 5.21, 20.013], [2.858, 0.238, 20.022], [1.907, 7.973, 13.956], [9.764, 5.245, 22.178], [8.018, 6.654, 21.689], [3.64, 6.724, 13.855], [6.281, 0.029, 20.056], [7.536, 0.604, 17.748], [8.015, 4.128, 21.884], [8.019, 9.376, 21.879], [2.685, 5.439, 20.045], [2.765, 6.614, 23.647], [4.692, 2.436, 17.902], [2.76, 1.36, 23.632], [1.014, 4.129, 21.889], [6.268, 6.612, 23.642], [5.906, 1.219, 16.657], [10.134, 2.756, 19.64], [4.51, 4.125, 21.879], [8.013, 2.656, 23.271], [9.762, 3.804, 23.703], [4.699, 1.254, 19.587], [4.809, 10.394, 17.937], [1.01, 6.656, 21.693], [2.025, 8.739, 15.272], [1.026, 7.143, 12.965], [6.404, 3.08, 16.183], [1.661, 5.66, 13.246], [4.941, 7.992, 14.607], [3.259, 9.705, 15.576], [9.732, 6.616, 16.226], [4.729, 9.496, 15.023], [5.598, 0.265, 15.032], [8.053, 5.599, 13.44], [5.152, 9.736, 10.686], [0.59, 8.041, 19.483], [8.156, 3.269, 18.188], [2.722, 3.619, 16.411], [4.28, 1.468, 11.611], [8.466, 2.704, 14.612]]}, "structure_after_r2SCAN": {"cell_angstrom": [10.5, 10.5, 29.0], "elements": "Si O O Si O O Si O O O O O O O O O O O Si Si O Si O O O O Si Si O O Si O O Si Si O Si O Si Si O O O O Si Si O O O O O O O Si Si O O O Si Si Si O O Si O O O Si O O O Si O O O O Hf O O O O Hf O O O O Hf O O O O O O Hf O Hf O O Hf O O O O Hf Hf Hf Hf Hf O Hf Hf Hf Hf O Hf Hf Hf O Hf O O O O Hf O Hf O O O O O O O O O O Hf O O Hf O Hf O O Be Be O O O O Ra Be O Be O Ra O Ra O Ra", "tags": "0010011010001101100100001001101110110010011110000110110111001001011101011112112111121122221212222122122211212111212211221112211122121222112221121111111111111111", "positions_angstrom": [[9.808, 4.388, 6.092], [6.827, 3.411, 7.886], [-0.0, 3.478, 12.493], [0.954, 9.727, 6.539], [6.502, 7.398, 5.543], [5.008, 6.594, 9.858], [2.934, 4.516, 9.269], [2.878, 5.903, 8.448], [8.681, 7.67, 9.809], [0.759, 0.532, 5.554], [5.803, 4.938, 6.095], [9.678, 7.114, 7.547], [4.936, 5.623, 12.625], [5.901, 1.794, 9.656], [9.866, 4.404, 7.707], [3.282, 8.458, 9.312], [9.622, 1.042, 12.04], [4.779, 7.23, 7.38], [6.358, 0.833, 6.527], [8.522, 0.13, 11.232], [8.28, 4.0, 5.698], [10.03, 7.358, 5.984], [0.396, 3.266, 5.599], [7.738, 0.859, 7.426], [6.532, 4.348, 10.284], [0.888, 8.255, 5.858], [6.811, 3.658, 6.289], [8.993, 7.63, 11.399], [2.616, 9.954, 11.368], [4.859, 0.7, 7.244], [10.23, 4.038, 9.24], [3.634, 7.542, 11.727], [7.887, 6.444, 11.84], [3.263, 0.778, 7.678], [5.85, 3.346, 9.17], [3.283, 4.905, 10.805], [3.914, 7.117, 8.724], [10.159, 9.804, 7.561], [5.612, 0.799, 10.905], [6.037, 6.415, 6.739], [4.265, 3.652, 8.705], [0.4, 3.738, 15.063], [7.774, 4.148, 12.576], [1.387, 4.033, 9.268], [4.34, 6.062, 11.238], [0.844, 1.93, 6.404], [7.196, 6.24, 7.897], [6.655, 10.052, 5.546], [10.175, 5.834, 5.417], [1.63, 1.851, 11.371], [9.17, 4.932, 10.153], [2.39, 1.992, 6.967], [10.467, 7.374, 11.923], [2.872, 0.99, 10.898], [7.415, 8.677, 5.941], [8.528, 9.137, 11.838], [9.976, 2.625, 10.026], [3.099, 0.987, 9.282], [9.21, 0.554, 8.073], [8.287, 7.394, 8.316], [0.071, 2.252, 11.486], [6.299, 2.237, 5.683], [8.869, 8.301, 5.296], [3.709, 8.911, 10.82], [10.222, 1.77, 7.604], [9.566, 5.579, 13.847], [7.052, 0.742, 11.651], [7.84, 4.885, 11.153], [7.6, 8.695, 7.583], [8.877, 0.231, 9.646], [2.43, 9.941, 7.207], [0.325, 4.55, 13.692], [6.063, 2.144, 20.06], [0.685, 4.816, 18.017], [4.601, 5.12, 17.987], [6.025, 8.651, 23.968], [6.053, 3.512, 18.468], [7.184, 5.59, 14.93], [2.527, 8.654, 23.97], [9.516, -0.212, 20.267], [3.088, 7.595, 19.016], [5.766, 6.088, 16.26], [7.152, 5.351, 17.839], [4.272, 6.248, 21.965], [5.876, 7.283, 19.874], [6.013, 7.878, 17.084], [4.27, 2.25, 23.542], [9.523, 6.212, 23.926], [0.774, 8.973, 22.156], [2.524, 3.399, 23.979], [8.292, 7.708, 18.937], [6.021, 0.957, 23.912], [4.04, 5.279, 15.389], [2.524, 10.088, 22.436], [0.766, 1.002, 21.957], [6.026, 10.088, 22.44], [4.27, 0.998, 21.956], [1.168, -0.199, 18.126], [9.525, 10.092, 22.442], [9.525, 8.656, 23.974], [9.451, 5.168, 20.282], [4.275, 8.971, 22.15], [7.774, 1.001, 21.96], [4.275, 7.504, 23.546], [0.818, 0.838, 19.794], [8.001, 1.359, 19.78], [0.771, 2.25, 23.546], [4.16, 6.091, 19.724], [6.018, 3.399, 23.969], [2.684, 9.108, 17.749], [7.6, 5.992, 19.745], [0.676, 3.987, 19.716], [7.776, 7.504, 23.547], [1.908, 2.438, 19.303], [6.022, 4.839, 22.445], [2.522, 4.84, 22.452], [6.574, 8.774, 18.749], [1.355, 7.927, 16.721], [0.774, 7.506, 23.551], [9.522, 0.96, 23.917], [5.975, 4.799, 20.264], [2.626, -0.141, 20.324], [1.898, 7.772, 14.023], [9.524, 4.842, 22.453], [7.777, 6.25, 21.964], [3.592, 6.45, 13.934], [6.035, -0.388, 20.329], [7.314, 0.186, 18.05], [7.774, 3.724, 22.159], [7.778, 8.973, 22.154], [2.473, 5.012, 20.329], [2.524, 6.211, 23.923], [4.467, 2.033, 18.146], [2.52, 0.957, 23.907], [0.773, 3.726, 22.164], [6.027, 6.208, 23.917], [5.74, 0.821, 16.919], [9.887, 2.328, 19.931], [4.269, 3.721, 22.154], [7.772, 2.253, 23.546], [9.521, 3.401, 23.979], [4.457, 0.849, 19.842], [4.6, 10.0, 18.193], [0.77, 6.253, 21.969], [2.006, 8.388, 15.41], [0.969, 6.994, 13.024], [6.202, 2.691, 16.438], [1.596, 5.491, 13.261], [4.902, 7.645, 14.742], [3.226, 9.32, 15.809], [9.614, 6.213, 16.474], [4.704, 9.1, 15.267], [5.603, -0.149, 15.28], [7.999, 5.472, 13.573], [5.139, 9.727, 10.677], [0.383, 7.646, 19.721], [7.904, 2.861, 18.5], [2.562, 3.448, 16.696], [4.28, 1.466, 11.599], [8.162, 2.609, 14.686]]}, "run_times": ["melt and quench of 2 cells with the learned potential PET-MAD, 64 runs (160 atoms): 2,158 to 6,108 s each on 4 vCPUs (AMD EPYC, Intel Xeon).", "r²SCAN relaxation, 128 runs (160 atoms): 242 to 1,417 s each on 16 vCPUs (AMD EPYC, Intel Xeon).", "HSE06 single point, 4 runs (160 atoms): 644 to 973 s each on 16 vCPUs (AMD EPYC, Intel Xeon)."]}